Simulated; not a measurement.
{"formula": "CeCdAsO", "space_group": "P4/nmm", "property": "electric field gradients and quadrupole couplings", "method": {"name": "r²SCAN", "program": "dft", "known_error": "In our tests on 74 crystals, none a known magnet or with a U, 83 quadrupole couplings lay typically 10% from the measured ones, but small ones can be far off, and in four salts with nearly degenerate d orbitals Fe's Mössbauer splittings were mostly 1.6 to 3 times too large."}, "notes": ["The gradients are for atoms at rest. Vzz is the tensor's principal value of largest size. A coupling is the size of eQVzz/h, for the isotope's tabulated quadrupole moment Q (Stone, IAEA, INDC(NDS)-0833, 2021).", "Spin–orbit coupling is left out, which can move the gradients at and beside Ce. In our tests it moved some heavy elements' by next to nothing, and Bi's in Bi₂Se₃ by over half.", "The gradients are those of the magnetic state, whose order, uneven filling of the orbitals or slight distortion can give a site a gradient or an asymmetry that the structure's symmetry forbids. Where it makes a site's atoms differ, the largest is given. An NQR line leaves out the hyperfine field of that order, which would split it.", "The remaining notes are on the crystal's structure and ground state.", "r²SCAN leaves the 4f electron of trivalent Ce at the Fermi level, which can make an insulator a metal. A partly filled 4f shell has several states in r²SCAN, and a calculation can end in one that is up to 0.1 eV per atom above the lowest.", "Beside the open 4f shell of trivalent Ce, Eu or Yb, the gap in r²SCAN usually opens at the 4f levels, and was 4 to 8 times too narrow in our tests on five oxides.", "r²SCAN can choose the wrong magnetic order, or give one to a crystal that really has none."], "caution": "The crystal's structure or ground state is in some doubt; see the notes after the results.", "values": {"sites": {"Ce": {"Vzz_1e21_V_per_m2": null}, "Cd": {"Vzz_1e21_V_per_m2": -2.27, "asymmetry": 0.13}, "As": {"Vzz_1e21_V_per_m2": 6.05, "asymmetry": 0.03, "Vzz_axis": "along c", "isotope": "75As", "quadrupole_coupling_size_MHz": 45.5, "highest_NQR_line_MHz": 22.8}, "O": {"Vzz_1e21_V_per_m2": 0.31, "asymmetry": 0.22, "isotope": "17O", "quadrupole_coupling_size_MHz": 0.192, "highest_NQR_line_MHz": 0.057}}}, "structure": {"origin_choice": 2, "cell": {"a": 4.194, "c": 9.238}, "sites": [["Ce", "2c", 0.25, 0.25, 0.3769], ["Cd", "2a", 0.75, 0.25, 0], ["As", "2c", 0.25, 0.25, 0.8061], ["O", "2b", 0.75, 0.25, 0.5]], "relaxed_in": "r²SCAN", "starting_structure": "a measured one from the Crystallography Open Database"}, "ground_state": {"method": "r²SCAN", "program": "dft", "energy_above_hull_meV_per_atom": 0, "magnetic_order": "antiferromagnetic", "kind_of_order_is_decided_in_this_method": false}, "notes_on_the_results": {"notes": ["In 10²¹ V/m², Vzz comes out as +11.3 (asymmetry 0.26) at Ce. That isn't given as a value, since the f shell may be partly filled, and this calculation can't be relied on for which of its orbitals are filled.", "By Löwdin's projections, As's p orbital along the axis of Vzz holds 1.43 electrons, and the two across it 1.49 each on average. These counts move charge from anions to cations, so they compare only between sites with like neighbours, and to about 0.03 electron. In our tests an imbalance of under 0.2 electron followed the gradient poorly.", "The remaining notes are on the crystal's structure and ground state.", "The magnetic order is undecided, since the states that were compared may fill their orbitals differently.", "In its magnetic order, a distortion strains the crystal by up to 0.2% and shifts atoms by up to 0.03 Å, which is averaged out in the structure that is given."]}, "run_times": {"this_property": ["r²SCAN single point with electric field gradients (16 atoms, 126 k-points, spin-polarised): 2.7 min on 16 vCPUs (AMD EPYC).", "r²SCAN single point (16 atoms, 126 k-points, spin-polarised): 2.7 min on 16 vCPUs (AMD EPYC).", "Together these used 87 vCPU-minutes."]}}